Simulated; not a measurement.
{"property": "adsorption energy", "adsorbate": "SiH3(NMe2)", "adsorbate_name": "(dimethylamino)silane", "adsorbate_formula": "C2H9NSi", "surface": "bare Pd(111)", "series": ["Adsorption of the dimethylaminosilanes on bare Pd(111), changing the number of amino groups", "Adsorption of the monoaminosilanes on bare Pd(111), changing the amino group", "Adsorption of SiH3(NMe2) on the close-packed faces of bare metals, changing the metal"], "definition": "The energy of the slab with one adsorbate, less those of the relaxed clean slab and the free adsorbate, so that a negative one means binding. It has no zero-point, thermal or spin–orbit term.", "method": "Plane-wave PAW DFT, with a dipole correction and Gaussian smearing of 0.2 eV, extrapolated to none. r²SCAN+rVV10 relaxed the slabs at a cutoff of 570 eV with a shifted 2×2 mesh, and their energies are single points with a shifted 3×3 mesh. rev-vdW-DF2 and vdW-DF2 each relaxed the lowest structure and its references again, with no search of its own (so a looser form may be lower in it) and with the slab scaled to its own lattice, at 510 eV (570 for vdW-DF2). The free adsorbate is in a box, at Γ with 0.01 eV of smearing, relaxed from a conformer that the learned potential OrbMol chose. The DFT code's cutoffs are the middle of a smooth edge, and its single points have its search for lower electronic states. The slab's runs have no spin, though r²SCAN+rVV10 would lower the clean one's free energy at this smearing by 0.43 eV by making it magnetic, which is probably an artefact.", "slab": "The slab was cut from the bulk crystal, with 4 atomic layers. The lowest 2 are held at the bulk's places. Its cell has 64 Pd, and one adsorbate on one side, which is 0.95 per nm².", "search": "The learned potential PET-MAD with D3 and another learned potential proposed poses from 240 starts and 48 further moves. DFT took a few steps in 7 trials, and went on to relax 3. The search was for the whole molecule, and didn't look for its reactions, whose products may lie much lower. Starts were put in contact, so a barrier may lie between the gas and a structure here.", "known_errors": "Against 21 measured energies of atoms, CH₃, CO and NO on late transition metals, most at a higher coverage than ours, r²SCAN+rVV10 failed our check. It missed them by 0.55 eV on average (23% of their mean), always binding too strongly, and changes between like cases by 0.14 eV (38%). The other methods' errors in the energies were 20% in rev-vdW-DF2, 8% in vdW-DF2 and 8% in RPBE. For CO and NO alone r²SCAN+rVV10's error was 51%, and it put CO on another site on 4 of 5 metals where it is measured on top. None of those adsorbates had Si. Against the RPA on its own structures, on Cu, Ru, Mo and TiN, r²SCAN+rVV10 bound molecules more strongly by 0.42 eV on average (44%, in 38 cases), and atoms and radicals by 0.45 eV (12%, in 17). rev-vdW-DF2 did so by 21% and 13%. In 70 random cases, two searches that were at least as thorough as this one differed by over 0.05 eV in five (by up to 1.2 eV, or about 50%), and in a sixth only one of them found a minimum with the molecule whole. So a lower structure is missed in a few per cent or more. In 25 cases, 1.3 to 2 times the area moved the energy by 0.02 eV on average (1%), and 0.19 at most. On ten metallic faces two more held layers moved CO's and O's energies by 0.06 eV on average (2%), and by 0.13 at most.", "outcome": "No start stayed whole when DFT relaxed it, even one that began with no bond to the surface, so there is no value for the whole adsorbate. The rest is for the lowest product of those starts or of the same at other sites, which needn't be the lowest that there is.", "energy_of_that_product_eV": {"r²SCAN+rVV10": -3.96, "rev-vdW-DF2": -3.49, "vdW-DF2": -2.0}, "agreement": "The 3 functionals agree on the sign. They span 1.96 eV, or 49% of r²SCAN+rVV10's value.", "in_r²SCAN+rVV10": {"geometry": {"about": "A bond here is a distance within 0.4 Å of the sum of two covalent radii, or 0.3 Å with H.", "binding": "It is split into C2H7NSi (bonded to the surface's Pd) and 2 × H (bonded to the surface's Pd). Within the adsorbate 2 Si–H bonds opened.", "bonds_to_the_surface": {"adsorbate Si (which had bonds to 3 H and 1 N) to surface Pd": {"ang": [2.26, 2.26, 2.29], "bond_index_ICOBI": [0.54, 0.54, 0.36]}, "adsorbate H (which had bonds to 1 Si) to surface Pd": {"ang": [1.65, 1.76, 1.76, 1.79, 1.8, 1.84, 1.85], "bond_index_ICOBI": [0.28, 0.27, 0.26, 0.25, 0.25, 0.21, 0.2]}}, "height_of_its_lowest_Si_over_the_outermost_Pd_ang": 1.6, "its_most_changed_bonds_free_and_adsorbed_ang": {"Si–H": [[1.483, 1.771]], "Si–N": [[1.717, 1.686]]}, "largest_move_in_the_slab_but_for_H_ang": {"Pd": 0.16}, "shortest_distance_to_its_periodic_images_ang": 5.31}, "rVV10's_term_within_the_whole_eV": -0.48, "bader_charges_e": {"net_on_the_adsorbate's_atoms": 0.91, "at_its_closest_bonds_before_and_after": {"adsorbate Si (which had bonds to 3 H and 1 N)": [2.9, 2.19], "adsorbate H (which had bonds to 1 Si)": [-0.7, -0.35], "surface Pd": [-0.03, -0.31]}}, "dipole_of_the_free_adsorbate_debye": 1.03, "work_function_clean_and_covered_eV": [5.33, 4.29], "d_band_centre_of_the_clean_site_from_the_fermi_level_eV": {"Pd": -1.82}, "structure": {"about": "In Å, from the slab's nearest atom, with z along the outward normal.", "cell_ang": [[11.004, 0.0, 0.0], [-5.502, 9.529, 0.0], [0.0, 0.0, 28.0]], "adsorbate": ["Si -1.48 -0.86 1.53", "H -0.04 -3.31 0.75", "H 0.05 0.02 1.65", "H -2.88 1.63 0.75", "C -0.93 -0.51 4.25", "N -1.76 -1.02 3.18", "C -2.95 -1.73 3.65", "H -0.57 -1.33 4.89", "H -1.49 0.19 4.88", "H -0.06 0.01 3.85", "H -2.67 -2.59 4.25", "H -3.58 -1.06 4.25", "H -3.54 -2.08 2.79"], "nearest_atoms_of_the_slab": ["Pd 0.00 0.00 0.00", "Pd -4.26 2.34 -0.07", "Pd -0.10 -4.87 -0.07", "Pd -1.46 2.37 -0.06", "Pd 1.32 -2.46 -0.06", "Pd -1.51 -2.50 -0.02", "Pd -2.91 -0.05 -0.02", "Pd -4.24 -2.45 -0.08", "Pd 2.70 -0.06 -0.10", "Pd 1.31 2.36 -0.10", "Pd -2.83 4.72 -0.10", "Pd -2.87 -4.84 -0.10", "Pd -5.62 -0.07 -0.09", "Pd -2.85 3.11 -2.34", "Pd 1.27 -4.03 -2.35", "Pd -1.48 -4.03 -2.34", "Pd -4.22 0.73 -2.34", "Pd -0.10 -1.65 -2.33", "Pd -1.47 0.72 -2.33"]}}, "as_the_other_functionals_relaxed_it": {"rev-vdW-DF2": {"lattice_longer_by_percent": 0.6, "bond_from_its_Si_to_Pd_ang": 2.28}, "vdW-DF2": {"lattice_longer_by_percent": 5.1, "bond_from_its_Si_to_Pd_ang": 2.33}}, "orbital_levels_from_the_vacuum_eV": {"about": "An empty level within 1.2 eV of the vacuum is left out.", "r²SCAN+rVV10": {"free_adsorbate": {"highest_filled": -5.36}}}, "runs_below": "They are those on the slab with its adsorbate, and any that ran out of memory. The references' had like inputs, and are left out with their warnings. The first steps were stopped after six on purpose, which the DFT code can call a failure.", "run_times": ["relaxations with a learned potential, and not DFT (77 atoms): 30 s on one shared H100.", "search for poses with the learned potential PET-MAD-S 1.6.0 and D3 (77 atoms): 742 s on 16 vCPUs (Intel Xeon).", "r²SCAN+rVV10 first steps from several poses in the DFT code, 2 runs (77 atoms): 335 to 905 s each on 8 vCPUs (AMD EPYC).", "r²SCAN+rVV10 relaxation, 3 runs (77 atoms): 219 to 1,282 s each on 8 vCPUs (AMD EPYC).", "r²SCAN+rVV10 single point, 2 runs (77 atoms): 394 to 734 s each on 8 vCPUs (AMD EPYC).", "rev-vdW-DF2 relaxation (77 atoms): 369 s on 8 vCPUs (Intel Xeon).", "rev-vdW-DF2 single point (77 atoms): 93 s on 8 vCPUs (AMD EPYC).", "vdW-DF2 relaxation (77 atoms): 1,395 s on 8 vCPUs (Intel Xeon).", "vdW-DF2 single point (77 atoms): 78 s on 16 vCPUs (AMD EPYC)."]}